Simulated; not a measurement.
{"formula": "Ti2Ru3As2", "space_group": "R3m", "property": "point defect", "of": {"defect": "interstitial H"}, "method": {"name": "HSE06 supercell at one k-point, with the atoms held where r²SCAN left them after a search in PBEsol, and corrected for its size", "program": "VASP 6.6.1, with our DFT code for the band gap and the permittivities, our DFT code for the step to the valence-band top, and pydefect 0.10.1 for the correction", "known_error": "Hydrogen's levels were 0.09 eV from measured ones on average in eight semiconductors. Any check of this hybrid's levels against measurement, here or in the notes, used r²SCAN's step from the supercell's highest filled level to the valence-band top. None was repeated with the hybrid's own step, which is used here. That step is calculated in our DFT code, and is taken to be the same in VASP."}, "notes": ["Charges from +1 to −1 were calculated, in a supercell of 77 atoms whose images lie 11.1 Å apart. There, at one mean-value k-point, away from Γ, VASP relaxed 14 defect structures with PBEsol, and then, with r²SCAN, the best at each charge that the defect held. A relaxation stops, often at its first step in the second functional, once it is predicted to gain under 4 meV more in the first or 8 meV in the second, and that gain is counted. One that runs out of steps may have up to 50 meV left. The size correction (after Kumagai and Oba) uses a static permittivity of 49 to 54 by axis.", "Only its likeliest places were calculated, so a lower one may have been missed. Only the nearest neighbours are listed, so longer bonds may be left out."], "values": {"host_band_gap_eV": 0.89, "stable_charges": [1, -1], "transition_levels": [{"charges": "+1/-1", "above_valence_band_eV": 0.61, "below_conduction_band_eV": 0.28}]}, "structure": {"cell": {"a": 4.211, "c": 20.565}, "sites": [["Ti", "3a", 0, 0, 0], ["Ti", "3a", 0, 0, 0.4889], ["Ru", "3a", 0, 0, 0.1227], ["Ru", "3a", 0, 0, 0.6173], ["Ru", "3a", 0, 0, 0.8719], ["As", "3a", 0, 0, 0.2523], ["As", "3a", 0, 0, 0.7403]], "relaxed_in": "r²SCAN", "starting_structure": "a calculated one from the Open Quantum Materials Database"}, "ground_state": {"method": "r²SCAN", "program": "our DFT code", "energy_above_hull_meV_per_atom": 29, "magnetic_order": "none"}, "notes_on_the_results": {"notes": ["VASP then ran HSE06 on three of the defect's structures and on the perfect cell, with the atoms held. Those are the states that were stable in r²SCAN or might become so, and the hybrid hasn't tested any other charge. The valence-band top is the perfect cell's highest level, moved by HSE06's own step from its k-point to the true top, and the gap of 0.9 eV is HSE06's by our DFT code. The step from the perfect cell's highest filled level to the valence-band top is 0.38 eV, by two HSE06 runs in our DFT code on r²SCAN's structures: the perfect supercell at its one k-point, and the crystal's own cell on a k-mesh. Having only one k-point shifts that level, usually downwards through the exact exchange, and counting the step from it cancels that error.", "As the Fermi level rises through the gap, the defect's charge goes from +1 to −1. (+1/−1) lies 0.61 eV above the valence-band top and 0.28 eV below the conduction-band bottom. It takes more than one electron at once (negative U), and there the charge 0 lies 0.27 eV higher by a hydrogen-like estimate.", "Counting from the valence-band top, the study from r²SCAN's energies, in the same gap, has (+1/−1) at 0.57 eV.", "At a charge of +1, it has 1 Ru at 1.66 Å and 1 Ti at 2.01 Å. At a charge of −1, it has 1 Ti at 1.85 Å.", "The remaining notes are on the crystal's structure and ground state.", "At its size, the gap in r²SCAN is typically 20 to 40% too narrow, by our tests, and can be under half the real one."]}, "run_times": {"this_property": ["Our DFT code, r²SCAN single point (7 atoms, 108 k-points): 7 s on 4 vCPUs (Intel Xeon).", "Our DFT code, HSE06 single point with band energies (7 atoms, 196 k-points, bands at 2 k-points): 60 s on 16 vCPUs (Intel Xeon).", "Our DFT code, r²SCAN single point with band energies (7 atoms, 196 k-points, bands at 4 k-points): 10 s on 4 vCPUs (Intel Xeon).", "Our DFT code, r²SCAN DFPT Γ-point phonons, permittivity and Born charges with their ground state (7 atoms, 392 k-points, further k-points of its own for the field's response): 32 s on 16 vCPUs (AMD EPYC).", "pydefect, finite-size charge corrections, 16 runs: 2 to 3 s each on 4 vCPUs (AMD EPYC), summing to 41 s.", "Our DFT code, HSE06 single point of the perfect supercell for the step to the valence-band top (77 atoms, 1 k-point): 86 s on 16 vCPUs (Intel Xeon).", "Our DFT code, HSE06 single point with band edges for the step to the valence-band top (7 atoms, 196 k-points): 80 s on 16 vCPUs (Intel Xeon).", "Its runs, timed or not, include those on the perfect crystal, and the semilocal search for the defect's structures."]}}